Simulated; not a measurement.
{"formula": "SrY2RhO6", "space_group": "P2_1/c", "property": "surface energy and band edges", "of": {"face": "(0 0 1)", "terminations": ["YO, with YO at 0.56 Å beneath it as cut", "O, with O at 0.78 Å and SrRh at 0.98 Å beneath it as cut"]}, "method": {"name": "r²SCAN on a slab, with HSE06 for the band edges that are marked so", "program": "dft", "known_error": "Magnets with a gap are untested, and on ten faces of other crystals ionisation energies were on average 0.8 eV too low in r²SCAN and 0.4 eV off in HSE06, and up to 1.7 and 1.1 too low."}, "notes": ["The slab was started in the crystal's magnetic order, and no other was tried at the face.", "The band edges given are the crystal's own.", "The surface stress is rough: in our test on one face of a metal, it went from 0.8 to 1.9 N/m with the mesh and the thickness.", "The moments are sizes, for each element's outermost atoms, however deep those lie. Each is within a sphere whose radius is about 0.4 of its atom's shortest bond, so a change in that bond at the face changes the value by that alone.", "The cut breaks 12.2 Y–O (2.23 to 2.43 Å), 3.1 Rh–O (2.07 Å) and 3.1 Sr–O (2.62 Å) bonds per nm², for the two new faces together.", "The slab's two sides differ, so its energy and stress are their means, and any pair of numbers is in the order of the terminations.", "The slab's atoms weren't shaken in DFT, so any distortion that orders the orbitals at the face may have been missed. In our tests with a U on six faces whose ions have a choice of orbitals, shaking lowered two surface energies, by 12 and 23%.", "The slab is bare and stoichiometric. A learned potential (PET-OMat) chose its cut and starting positions, from which r²SCAN relaxed it, with its middle held. A reconstruction may have been missed.", "The remaining notes are on the crystal's structure and ground state.", "r²SCAN can choose the wrong magnetic order, or give one to a crystal that really has none."], "caution": "Some of these results are doubtful; see the notes after them.", "values": {"mean_surface_energy_J_per_m2": 1.17, "ionisation_energy_eV": [3.98, 3.92], "electron_affinity_eV": [3.61, 3.55], "ionisation_energy_hse06_eV": [5.52, 4.39], "electron_affinity_hse06_eV": [3.65, 2.52], "work_function_eV": [3.8, 3.75], "mean_tensile_surface_stress_averaged_over_directions_N_per_m": 0.0, "outer_atoms_move_out_from_slab_middle_A": [{"O": -0.28, "Y": -0.85}, {"O": -0.45}], "moment_within_spheres_of_topmost_atoms_μB": [{"Rh": 0.11}, {"Rh": 0.78}], "their_moment_within_spheres_in_the_crystal_μB": [{"Rh": 0.55}, {"Rh": 0.55}]}, "structure": {"cell": {"a": 5.482, "b": 5.976, "c": 9.948, "beta": 123.19}, "sites": [["Y", "4e", 0.2126, 0.0372, 0.7198], ["Sr", "2a", 0, 0, 0], ["Rh", "2d", 0.5, 0, 0.5], ["O", "4e", 0.1644, 0.1539, 0.4762], ["O", "4e", 0.2247, 0.7378, 0.3828], ["O", "4e", 0.4273, 0.124, 0.2866]], "relaxed_in": "r²SCAN", "starting_structure": "a guess, made by putting other elements into a known structure and scaling its cell", "slab": {"atoms": 120, "thickness_A": 25.0, "surface_cell": {"a": 5.98, "b": 10.96, "gamma": 90.0}}}, "ground_state": {"method": "r²SCAN", "program": "dft", "energy_above_hull_meV_per_atom": 139, "magnetic_order": "antiferromagnetic"}, "notes_on_the_results": {"notes": ["Relaxed in a learned potential, the crystal itself gains a little by distorting, which may have lowered this surface energy by up to 0.09 J/m².", "The slab has next to no gap. That may be because its faces have states of their own or charge passes between them, but also because its d or f electrons have filled other orbitals than in the crystal, so all its values are doubtful.", "HSE06 was run on a mesh that is coarse for a slab with no gap, so its band edges are less sure.", "HSE06 changes the step in potential across the face by 0.6 eV, far more than usual, so its band edges are less sure.", "The surface stress isn't converged with thickness: a thinner slab gives -0.4 N/m.", "The remaining notes are on the crystal's structure and ground state.", "The crystal's relaxation moved far from the starting structure.", "Without a U, the gap in r²SCAN of a compound with moments on an open d shell can be several times too narrow.", "The ground state leaves out spin–orbit coupling, which is strong on Rh, and can change or remove the moments, and with them the order and any gap."]}, "run_times": {"this_property": ["The learned potential PET-OMat, first guess at the structure, which DFT may not use (40 atoms): 10 s on 4 vCPUs (Intel Xeon).", "The learned potential PET-OMat, screening and relaxations of candidate slabs, 4 runs: from 96 s (at most 96 atoms, 1 face) to 9.6 min (at most 200 atoms, 9 faces) on 16 vCPUs (AMD EPYC), summing to 17 min.", "r²SCAN relaxation in a fixed cell, 8 runs (spin-polarised, cell with vacuum): from 3.7 min (120 atoms, 9 k-points, 8 steps) to 38 min (80 atoms, 12 k-points, 23 steps) on 16 vCPUs, summing to 2.2 h.", "r²SCAN relaxation in a fixed cell (120 atoms, 28 k-points, spin-polarised, cell with vacuum, 7 steps): 25 min on 32 vCPUs (Intel Xeon).", "r²SCAN single point, 16 runs (spin-polarised): from 32 s (40 atoms, 81 k-points) to 18 min (120 atoms, 15 k-points, cell with vacuum) on 16 vCPUs, summing to 92 min.", "r²SCAN single point, 3 runs (120 atoms, 50 k-points, spin-polarised, cell with vacuum): 17 to 27 min each on 32 vCPUs (Intel Xeon), summing to 64 min.", "r²SCAN single point with band energies, 5 runs (spin-polarised): from 12 s (40 atoms, 18 k-points, bands at 1 k-point) to 25 min (120 atoms, 15 k-points, bands at 22 k-points, cell with vacuum) on 16 vCPUs, summing to 40 min.", "r²SCAN single point with band energies (120 atoms, 50 k-points, bands at 22 k-points, spin-polarised, cell with vacuum): 25 min on 32 vCPUs (Intel Xeon).", "HSE06 single point with band energies (40 atoms, 18 k-points, bands at 2 k-points, spin-polarised): 1.8 min on 32 vCPUs (Intel Xeon).", "HSE06 single point, 2 runs (spin-polarised, cell with vacuum): 13 min (80 atoms, 8 k-points) and 29 min (120 atoms, 4 k-points) on 32 vCPUs (Intel Xeon).", "HSE06 single point (80 atoms, 4 k-points, spin-polarised, cell with vacuum): 12 min on 16 vCPUs (Intel Xeon).", "Together these used 163 vCPU-hours.", "These runs were for 4 cuts of its faces together."]}}